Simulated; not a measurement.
{"material": "amorphous Fe₅₀B₂₆Co₂₄", "nominal_atomic_percent": {"B": 26.0, "Co": 24.0, "Fe": 50.0}, "how_its_cells_were_made": "The learned potential PET-OMat-S 1.0 cooled 4 melts of about 100 atoms (starting temperature 2400 to 2600 K) at 66 to 72 K/ps, with its pressure corrected to DFT's, to 45% of their starting temperature, and then to 300 K in a few ps. VASP, in r²SCAN at one k-point, with collinear spin from a ferromagnetic start, then relaxed each glass's atoms and volume at 0 K. So fast a quench leaves more disorder than a real glass has, and the composition may really crystallise or unmix.", "cell": "Number 2 of 4. One cell's values scatter about the glass's.", "atoms_in_the_cell": {"B": 26, "Co": 24, "Fe": 50}, "structure": {"method": "A learned potential's quench, relaxed in r²SCAN by VASP.", "cubic_cell_side_angstrom": 9.965, "positions_angstrom": {"B": [[3.56, 9.22, 2.25], [3.94, 6.74, 1.53], [1.55, 7.35, 6.75], [6.9, 0.76, 5.04], [8.72, 1.36, 9.1], [6.47, 6.95, 3.58], [2.63, 3.96, 4.33], [2.49, 7.03, 4.01], [4.94, 8.15, 7.07], [4.38, 6.18, 6.79], [8.9, 8.67, 0.88], [7.97, 9.41, 2.33], [0.72, 8.22, 0.71], [4.46, 9.89, 3.53], [4.0, 5.08, 0.99], [5.23, 3.52, 4.68], [0.67, 0.18, 3.54], [9.14, 3.03, 6.2], [7.14, 2.99, 7.0], [0.11, 4.39, 6.84], [8.11, 9.87, 8.25], [7.8, 7.18, 6.74], [1.52, 4.55, 9.53], [5.67, 2.0, 1.81], [1.69, 1.76, 1.21], [1.98, 8.79, 9.55]], "Co": [[3.4, 7.52, 8.23], [7.6, 5.06, 0.61], [8.7, 3.13, 8.22], [1.71, 5.59, 5.23], [9.74, 6.43, 6.57], [1.23, 3.13, 5.66], [6.67, 1.45, 8.36], [0.68, 4.75, 1.41], [6.15, 6.63, 7.85], [1.8, 3.21, 8.14], [2.18, 7.61, 2.13], [6.77, 5.14, 4.51], [5.85, 7.18, 5.51], [4.68, 9.62, 5.5], [5.34, 3.65, 0.6], [9.53, 2.03, 4.21], [8.26, 1.21, 6.51], [0.82, 8.12, 4.99], [9.96, 9.7, 9.38], [5.53, 5.67, 2.31], [9.34, 8.84, 6.9], [2.81, 1.43, 6.82], [4.39, 0.05, 7.88], [0.41, 1.41, 7.69]], "Fe": [[1.45, 2.89, 2.94], [0.7, 7.4, 8.65], [6.87, 9.13, 6.63], [2.73, 5.31, 2.68], [5.43, 1.87, 6.3], [3.16, 1.78, 4.54], [9.47, 6.64, 0.86], [9.63, 5.16, 8.87], [3.42, 3.81, 6.3], [3.56, 1.31, 2.01], [1.92, 5.47, 7.59], [8.73, 9.71, 4.49], [9.56, 0.93, 1.85], [5.52, 6.41, 0.07], [8.16, 5.77, 2.74], [4.03, 5.04, 8.63], [5.71, 9.8, 1.82], [2.43, 0.97, 9.36], [0.52, 6.21, 3.32], [8.16, 7.71, 8.89], [2.39, 6.31, 0.15], [0.89, 0.63, 5.56], [4.45, 7.67, 3.35], [6.61, 3.63, 2.7], [7.59, 0.1, 0.36], [4.27, 2.65, 8.35], [9.77, 8.37, 2.7], [2.54, 9.34, 4.04], [6.53, 4.2, 8.69], [6.53, 9.01, 3.91], [1.7, 9.8, 1.58], [4.21, 5.49, 4.63], [2.83, 3.35, 0.57], [7.55, 2.53, 0.52], [7.04, 7.67, 1.57], [3.93, 8.64, 0.41], [0.29, 2.71, 0.08], [8.32, 7.27, 4.72], [7.47, 1.36, 2.87], [5.97, 8.78, 9.04], [3.31, 7.61, 5.77], [5.6, 4.47, 6.52], [8.96, 3.45, 2.33], [5.43, 1.61, 3.85], [5.0, 1.16, 0.01], [7.89, 5.05, 6.73], [1.88, 9.3, 7.44], [7.35, 2.91, 4.95], [9.32, 4.57, 4.68], [4.17, 3.5, 2.83]]}}, "density": {"method": "The volume that VASP's r²SCAN gave after the learned potential's quench.", "known_error": "Against 31 measured amorphous metals it was 3% high on average, and its root-mean-square error in a change was 9%.", "g_per_cm3": 7.53}}